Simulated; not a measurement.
{"material": "amorphous Ti₄₄Si₃₃Ta₂₃ oxide", "nominal_atomic_percent": {"O": 67.9, "Si": 10.59, "Ta": 7.38, "Ti": 14.13}, "how_its_cells_were_made": "The learned potential PET-MAD-S 1.6 cooled 6 melts of about 100 atoms (starting temperature 3600 to 4300 K) at 80 to 94 K/ps, with its pressure corrected to DFT's, to 45% of their starting temperature, and then to 300 K in a few ps. VASP, in r²SCAN+rVV10 without spin, then relaxed each glass's atoms and volume at 0 K. Springs kept the hot anions from pairing. So fast a quench leaves more disorder than a real glass has, and the composition may really crystallise or unmix.", "cells": 6, "density": {"method": "The volume that VASP's r²SCAN+rVV10 gave after the learned potential's quench.", "known_error": "It was 4% from the measured density (root mean square) in 45 oxide glasses and dense films.", "g_per_cm3": 4.22}, "thermal_conductivity": {"method": "Calculated by the harmonic theory of Allen and Feldman, in r²SCAN+rVV10 without spin, by our plane-wave PAW DFT code. That relaxed each cell's atoms again at its volume, to 0.003 eV/Å, and found its force constants by perturbation theory, at 500 eV and Γ. They were interpolated to 4×4×4 wavevectors, with the long-ranged forces of the Born charges. A mode's diffusivity sums its couplings to the others by the heat flux, and we gave that sum's delta function a Gaussian's standard deviation of 1.2 to 1.3 meV, which is four spacings of the lower half of the modes. The modes have Bose–Einstein statistics, and the structure is frozen at every temperature. Anharmonicity, the long free paths of sound waves, any electrons' heat and a film's interfaces are left out.", "known_error": "It usually reads low, and it failed its check on films. For about 55 bulk oxide glasses at room temperature, it gave a median 0.8 of the measured value, and 0.65 to 1.1 for eight in ten. About a quarter of those were measured as diffusivities, which we multiplied by our own heat capacities. For 19 oxide and nitride films the median was 0.8 too, but that range was 0.5 to 1.6, and it predicted the changes between one laboratory's films no better than assuming none. In–Zn and In–Ga–Zn oxides read 0.45 to 0.75, and no oxide of Hf or Zr could be checked. Other temperatures are nearly unchecked, and the cold values can be much lower still, as Si₃N₄'s was at 100 K.", "numerical_tests": "In tests on three to fourteen oxide cells each, other k-points, a higher cutoff or HSE06 moved the value at 300 K by under 2%. Twice the atoms moved Al₂O₃'s by 2%, and SiO₂'s by −1 ± 8%. VASP's force constants, with our own sum, agreed within 3% in two cells.", "cautions": ["Some of these results are doubtful; see the notes after them."], "at_300_k_w_per_m_k": 0.775, "its_standard_error_over_the_cells": 0.03, "by_cell_at_300_k_w_per_m_k": {"1": 0.783, "2": 0.648, "3": 0.844, "4": 0.759, "5": 0.86, "6": 0.753}, "thermal_diffusivity_at_300_k_mm2_per_s": 0.365, "by_temperature_w_per_m_k": {"100 K": 0.384, "150 K": 0.53, "200 K": 0.635, "250 K": 0.714, "300 K": 0.775, "400 K": 0.857, "500 K": 0.908, "600 K": 0.941}, "notes_on_the_results": {"cautions": ["In cells 1 and 5, some interpolated modes away from Γ are imaginary, and are left out."]}}, "minimum_thermal_conductivity": {"method": "Cahill and Pohl's formula, for comparison, with the speeds of sound from Voigt's averages of VASP's r²SCAN+rVV10 elastic constants. For those a learned potential proposed how the ions follow a strain.", "known_error": "For about 75 oxides and nitrides, the value at 300 K was a median 1.0 times the measured one, and 0.7 to 1.6 for eight in ten. Such cells' Young's moduli average about a fifth under the measured ones, so the speeds are probably a tenth low.", "longitudinal_and_transverse_speeds_km_per_s": [4.71, 2.77], "at_300_k_w_per_m_k": 0.92, "at_high_temperature_w_per_m_k": 1.0}, "thermodynamics": {"method": "Our harmonic sums over the same r²SCAN+rVV10 modes of our DFT code, at constant volume.", "known_error": "They weren't checked against measurements. They leave out anharmonicity, expansion, the glass transition and the configurational entropy.", "heat_capacity_j_per_g_k": {"100 K": 0.194, "150 K": 0.299, "200 K": 0.383, "250 K": 0.45, "300 K": 0.502, "400 K": 0.576, "500 K": 0.622, "600 K": 0.652}, "vibrational_entropy_at_300_k_j_per_k_and_mole_of_atoms": 17.1, "zero_point_energy_mev_per_atom": 83.9}, "vibrations": {"method": "Our sums over the same harmonic r²SCAN+rVV10 modes and Allen–Feldman diffusivities of our DFT code, with the cells pooled. A participation ratio is 1 where all atoms share a mode's energy equally.", "known_error": "They weren't checked against measurements. In four cells of various glasses, VASP's wavenumbers agreed within about 5 cm⁻¹ (root mean square). So small a cell describes the lowest band poorly, and overstates a localised mode's participation ratio.", "columns": ["per cent of the modes", "their mean diffusivity in mm²/s", "per cent of the conductivity at 300 K", "their mean participation ratio at Γ", "per cent of the infrared intensity at Γ, by the Born charges of every cell"], "by_wavenumber_per_cm": {"0 to 100": [7.5, 0.644, 19.2, 0.27, 0.4], "100 to 200": [14.9, 0.459, 26.3, 0.43, 2.2], "200 to 300": [15.5, 0.365, 20.2, 0.43, 6.4], "300 to 400": [14.1, 0.297, 13.4, 0.4, 11.0], "400 to 500": [10.8, 0.238, 7.1, 0.34, 12.7], "500 to 600": [8.8, 0.223, 4.6, 0.27, 11.9], "600 to 700": [7.7, 0.242, 3.6, 0.26, 14.9], "700 to 800": [5.3, 0.285, 2.3, 0.21, 10.7], "800 to 900": [4.4, 0.241, 1.3, 0.18, 10.4], "900 to 1000": [5.2, 0.267, 1.2, 0.17, 11.3], "1000 to 1100": [4.5, 0.249, 0.8, 0.14, 5.8], "1100 to 1200": [1.1, 0.151, 0.1, 0.06, 2.0], "1200 to 1300": [0.2, 0.07, 0.0, 0.02, 0.4]}}, "dielectric_response": {"method": "Perturbation theory in r²SCAN+rVV10 by our DFT code, on a shifted 2×2×2 mesh, with the ions' part from the harmonic modes at Γ. One soft mode can dominate that part in a cell, so these are medians over every cell.", "known_error": "These weren't themselves checked against measurements. In 356 oxide cells both constants were a median 2% above those of a method in VASP, whose static constant erred by about 25% against measured oxides. That one was 1.6 to 1.8 times too high for five of nine films with much La or Zr, and only 0.4 to 0.6 of the four highest measured constants, those of Nb₂O₅, SrTa₂O₆, LaLuO₃ and a bismuth borate.", "electronic_dielectric_constant": 3.72, "static_dielectric_constant": 12.4, "mean_born_charges_e": {"O": -2.22, "Si": 3.86, "Ta": 5.91, "Ti": 4.65}}, "run_times": ["r²SCAN+rVV10 relaxation, perturbation theory with a field and Allen–Feldman sums in our DFT code, 6 runs (96 to 103 atoms): 421 to 657 s each on 16 vCPUs (AMD EPYC)."]}